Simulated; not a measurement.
{"material": "amorphous TiO₂", "defect": "Fe in place of Ti", "method": "These results are calculated by density functional theory, in the hybrid HSE06 unless a key names another functional. The film is modelled by 6 periodic cells, with no surface, which were chosen from 8 for a low energy and a wide gap. First the learned potential PET-MAD-S 1.6 quenched them from the melt at about 50 K/ps, with springs to keep hot anions from pairing. r²SCAN then aged each by keeping whichever of over 100 local disturbances lowered it, and r²SCAN+rVV10 relaxed it to zero stress. Plain r²SCAN then relaxed its atoms once more. Each site is a random Ti atom of a cell. The film only relaxes about the defect, and isn't melted or annealed with it, so an impurity that was there during growth may be bonded otherwise. Our plane-wave PAW DFT code relaxed each charge at fixed volume and spin, first in r²SCAN (500 eV) from distorted starts and from the neighbouring charges' structures, and then in HSE06 (450 eV) from the best of those, and at some sites also from the bond that two holes make in the cell with nothing added, at Γ. Spin–orbit coupling and zero-point motion are left out. Charged cells have Kumagai and Oba's correction, and vertical levels that of Gake et al., both in our own code, with the film's dielectric constants from perturbation theory in r²SCAN, at Γ in one to three of its cells. A carrier that is trapped away from the defect gets a point charge of its own, even in a neutral cell. Where such a neutral has one pair and no spin, the defect's point charge is shifted by the dipole of the ions' moves. With a distant carrier the correction is rough, and can be off by more than the error stated below.", "known_error": "In our tests, mostly on vacancies, H and main-group guests in oxides and nitrides, a site's thermodynamic level in HSE06 moved by 0.05 eV in VASP at the same structures (root mean square), by 0.2 in a cell four times as large, and by 0.2 with 60% more starts, which moved a mean of six sites by 0.1. Most hardly moved, and a few by 1 eV or more. Those starts moved HSE06's vertical levels by 0.4 eV, and formation energies in both HSE06 and r²SCAN by 0.2, apart from two sites in Si₃N₄. Where we compared them, HSE06's gaps of such cells lay from about 1.5 eV under measured ones (SiO₂ and AlN) to about 1 over (Nb₂O₅), so whether a level near an edge is in a real film's gap isn't settled.", "check_against_measurements": "In HSE06, eleven vertical levels in amorphous oxides were 0.9 eV from measured absorption, photoemission and detrapping energies (root mean square), which misses our bar of 0.6, though an absorption also has the attraction that these leave out. The error in a change was 1.2 eV, against 2.1 for predicting none. HSE06's thermodynamic levels in two silicate glasses failed against redox potentials in melts: under 80% of pairs were in order, and changes were worse than predicting none. A melt compensates each charge and these cells don't, and the errors follow the defect's charge, by about 1 eV for each unit.", "definitions": "A level is the Fermi level at which two relaxed charges are equal in energy, whatever barrier lies between them. A vertical level keeps the atoms of its first charge, and has no attraction between electron and hole. Each method's edges are its own highest filled and lowest empty levels of the same cell with nothing added. They can be tail states, and they and the film's own traps can lie on the miscoordinated atoms that a fast quench leaves. U is the level at which a charge gains an electron less that at which it loses one. It is given only at sites where every carrier is on or beside the defect, and the spin on the Fe changes in both steps with no bond between anions made or broken, so its mean needn't be the difference of the mean levels. A carrier counts as spread if under about half of it lies in a sphere of 15 atoms' volume. So small a cell can't hold a shallow, hydrogen-like state. A state with no unpaired electron is spin-restricted. Each method has its own state of each charge, which is the lowest that it found before any correction, except that one with a spread carrier has to be 0.7 eV lower to count, and one with a carrier trapped elsewhere 0.5 eV. Charges that weren't tried can be lower, as the film itself can trap further carriers. A bond is any contact within 0.45 Å of the covalent radii's sum that no third atom bridges at over 80°. But two cations, or two anions, that have two N or O neighbours in common count as bonded only if they share a filled orbital near the gap. Formation energies have the Fermi level at the method's own valence edge, and exchange atoms with bcc Fe and ω-Ti. They leave out what the glass itself gained, where undoing the defect shows a gain. If the Fe held all the change, its formal valence would be the charge plus 4. An atom's spin or share is that in its Voronoi cell. Where a state lists contacts between the film's cations, two that have an N or O neighbour in common appear only if they share a filled orbital near the gap. A real bond can be missing from that list.", "charges_tried": ["+1", "0", "−1", "−2", "−3"], "site": "1 of 6", "place_angstrom": [3.41, 1.68, 4.71], "bonds_of_the_Ti_that_was_there_in_r2scan": "O at 1.80, O at 1.86, O at 1.97, O at 2.05, O at 2.06, O at 2.16 Å", "the_host_cells_atoms_by_number_of_bonds_in_r2scan": {"O": {"2": 14, "3": 55, "4": 3}, "Ti": {"4": 1, "5": 11, "6": 22, "7": 2}}, "structure_before_relaxing_made_from_the_r2scan_host": {"lattice_angstrom": [[10.664, 0.099, 0.021], [0.099, 10.546, 0.112], [0.021, 0.118, 11.075]], "positions_angstrom": {"O1": [8.8, 3.4, 10.56], "O2": [9.72, 7.33, 10.16], "O3": [4.75, 6.49, 8.78], "O4": [3.1, 1.81, 10.62], "O5": [5.94, 9.86, 2.09], "O6": [5.13, 2.06, 8.07], "O7": [6.82, 10.5, 8.27], "O8": [3.29, 4.92, 2.75], "O9": [7.16, 10.32, 5.16], "O10": [10.29, 5.09, 1.02], "O11": [1.79, 2.48, 8.04], "O12": [2.86, 7.14, 7.31], "O13": [4.77, 0.85, 5.67], "O14": [10.26, 10.37, 5.11], "O15": [7.7, 7.9, 4.35], "O16": [4.46, 7.49, 2.28], "O17": [3.17, 9.18, 0.49], "O18": [6.52, 1.99, 11.0], "O19": [8.03, 10.03, 11.21], "O20": [10.56, 7.24, 7.83], "O21": [1.97, 7.42, 9.89], "O22": [2.68, 9.36, 2.98], "O23": [3.44, 0.05, 8.22], "O24": [3.84, 6.53, 4.94], "O25": [1.55, 10.35, 9.68], "O26": [4.18, 1.03, 3.21], "O27": [5.15, 9.0, 4.48], "O28": [8.65, 10.0, 3.05], "O29": [1.54, 6.83, 1.8], "O30": [9.84, 3.79, 7.91], "O31": [1.67, 1.27, 3.7], "O32": [7.6, 3.96, 4.65], "O33": [9.68, 2.14, 3.57], "O34": [9.09, 7.87, 1.73], "O35": [2.23, 4.7, 11.14], "O36": [9.08, 6.11, 3.54], "O37": [8.79, 5.57, 6.03], "O38": [9.51, 9.46, 8.94], "O39": [1.17, 9.17, 7.6], "O40": [0.3, 9.16, 2.86], "O41": [4.83, 3.27, 4.34], "O42": [8.1, 3.45, 1.87], "O43": [4.47, 4.78, 6.66], "O44": [0.3, 9.07, 0.34], "O45": [8.47, 1.62, 6.17], "O46": [6.2, 7.94, 11.08], "O47": [2.41, 3.32, 5.16], "O48": [3.74, 4.14, 9.2], "O49": [6.92, 1.63, 3.42], "O50": [5.19, 10.28, 10.47], "O51": [0.47, 2.68, 10.43], "O52": [5.61, 3.86, 1.54], "O53": [7.49, 5.64, 0.33], "O54": [6.21, 4.44, 9.73], "O55": [10.56, 7.53, 4.98], "O56": [2.18, 8.62, 5.2], "O57": [6.32, 6.72, 5.97], "O58": [9.71, 1.13, 1.04], "O59": [5.24, 8.75, 7.02], "O60": [1.5, 4.92, 8.7], "O61": [6.12, 5.5, 3.34], "O62": [4.41, 6.05, 11.19], "O63": [0.78, 4.79, 3.56], "O64": [0.85, 3.05, 1.94], "O65": [8.29, 8.88, 6.92], "O66": [8.31, 1.38, 9.09], "O67": [10.45, 3.67, 5.52], "O68": [1.2, 5.61, 6.14], "O69": [10.38, 1.09, 7.86], "O70": [7.39, 6.85, 8.74], "O71": [2.15, 0.57, 5.9], "O72": [7.06, 3.81, 7.34], "Ti73": [9.82, 2.92, 1.1], "Ti74": [3.1, 5.91, 9.79], "Ti75": [6.64, 3.42, 3.13], "Ti76": [5.33, 3.8, 8.12], "Ti77": [3.32, 10.65, 10.24], "Ti78": [4.73, 5.55, 1.94], "Ti79": [8.93, 7.76, 8.34], "Ti80": [7.44, 5.97, 4.61], "Ti81": [0.98, 4.05, 7.27], "Ti82": [3.72, 8.1, 3.95], "Ti83": [9.38, 8.11, 3.58], "Ti84": [5.81, 10.7, 3.7], "Ti85": [1.64, 8.59, 1.57], "Ti86": [0.62, 2.85, 3.87], "Ti87": [0.65, 8.61, 9.5], "Ti88": [4.6, 6.89, 6.95], "Ti89": [1.29, 10.05, 4.34], "Ti90": [9.83, 2.5, 9.2], "Ti91": [6.24, 6.41, 10.04], "Ti92": [1.54, 0.41, 7.6], "Ti93": [1.39, 4.95, 1.73], "Ti94": [1.28, 7.54, 6.52], "Ti95": [9.12, 6.42, 0.58], "Ti96": [3.77, 4.58, 4.9], "Ti97": [5.05, 0.29, 7.38], "Ti98": [10.35, 5.62, 4.93], "Ti99": [9.4, 9.91, 1.3], "Ti100": [5.06, 8.83, 0.93], "Ti101": [8.68, 0.77, 4.37], "Ti102": [2.23, 3.2, 9.84], "Ti103": [8.46, 3.6, 6.33], "Ti104": [6.75, 8.65, 5.86], "Ti105": [7.0, 3.58, 0.18], "Ti106": [6.84, 0.49, 10.09], "Ti107": [8.76, 10.77, 7.73], "Fe108": [3.41, 1.68, 4.71]}}, "gap_in_hse06_ev": 4.27, "gap_in_r2scan_ev": 3.01, "levels": [{"charges": "+1/0", "above_valence_edge_in_hse06_ev": 1.87, "below_conduction_edge_in_hse06_ev": 2.4, "above_valence_edge_in_r2scan_ev": 0.29, "notes_on_hse06": ["Here a carrier lies mainly on the film's atoms beyond the defect's first neighbours at charge +1, in a trap that the film has anyway or that the defect made."]}, {"charges": "0/−1", "above_valence_edge_in_hse06_ev": 1.39, "below_conduction_edge_in_hse06_ev": 2.88, "above_valence_edge_in_r2scan_ev": 1.28}, {"charges": "−1/−2", "above_valence_edge_in_hse06_ev": 3.24, "below_conduction_edge_in_hse06_ev": 1.03, "above_valence_edge_in_r2scan_ev": 2.59}, {"charges": "−2/−3", "above_valence_edge_in_hse06_ev": 3.5, "below_conduction_edge_in_hse06_ev": 0.76, "above_valence_edge_in_r2scan_ev": 2.91, "notes_on_hse06": ["Here a carrier lies mainly on the film's atoms beyond the defect's first neighbours at charge −3, in a trap that the film has anyway or that the defect made."]}, {"charges": "+1/−1", "above_valence_edge_in_hse06_ev": 1.63, "below_conduction_edge_in_hse06_ev": 2.64, "above_valence_edge_in_r2scan_ev": 0.78, "notes_on_hse06": ["Here a carrier lies mainly on the film's atoms beyond the defect's first neighbours at charge +1, in a trap that the film has anyway or that the defect made."]}], "vertical_levels": [{"from_charge": "0", "to_charge": "−1", "above_valence_edge_in_hse06_ev": 2.87, "below_conduction_edge_in_hse06_ev": 1.4}, {"from_charge": "−1", "to_charge": "0", "above_valence_edge_in_hse06_ev": 0.15, "below_conduction_edge_in_hse06_ev": 4.12}, {"from_charge": "−1", "to_charge": "−2", "above_valence_edge_in_hse06_ev": 4.19, "below_conduction_edge_in_hse06_ev": 0.08}, {"from_charge": "−2", "to_charge": "−1", "above_valence_edge_in_hse06_ev": 2.32, "below_conduction_edge_in_hse06_ev": 1.95}], "u_by_charge_in_hse06_ev": {"−1": 1.85}, "states_in_hse06": [{"charge": "+1", "unpaired_electrons": 5, "carriers": "some trapped elsewhere in the film", "lowest_of_the_charges_tried_at_fermi_levels": "below 1.63 eV", "formation_energy_in_r2scan_ev": 5.59, "correction_included_in_hse06_ev": 0.07, "bonds_of_the_added_Fe": "O at 1.86, O at 1.91, O at 1.96, O at 1.97, O at 2.08 Å", "new_bonds_between_anions": ["O48–O60 at 1.45 Å"], "atoms_with_most_spin": [{"atom": "Fe108", "spin": 4.22}, {"atom": "O26", "spin": 0.18, "from_the_added_atom_angstrom": 1.9, "bonds": "Ti at 1.73, Fe at 1.86 Å"}, {"atom": "O13", "spin": 0.13, "from_the_added_atom_angstrom": 1.9, "bonds": "Ti at 1.74, Fe at 1.91, Ti at 2.42 Å"}, {"atom": "O71", "spin": 0.12, "from_the_added_atom_angstrom": 2.0, "bonds": "Ti at 1.80, Fe at 1.96, Ti at 2.18 Å"}], "trapped_pairs": [{"what": "two holes, in a new bond", "mainly_on": [{"atom": "O48", "from_the_added_atom_angstrom": 4.9, "bonds": "O at 1.45, Ti at 1.99, Ti at 2.09, Ti at 2.23 Å"}, {"atom": "O60", "from_the_added_atom_angstrom": 4.9, "bonds": "O at 1.45, Ti at 2.02, Ti at 2.25, Ti at 2.32 Å"}]}], "other_minima": [{"uncorrected_energy_over_this_in_hse06_ev": 0.83, "unpaired_electrons": 5}, {"uncorrected_energy_over_this_in_hse06_ev": 0.83, "unpaired_electrons": 3}, {"uncorrected_energy_over_this_in_hse06_ev": 1.25, "unpaired_electrons": 5}, {"uncorrected_energy_over_this_in_hse06_ev": 1.28, "unpaired_electrons": 3, "carriers": "on or beside the defect"}, {"uncorrected_energy_over_this_in_hse06_ev": 1.37, "unpaired_electrons": 5, "carriers": "on or beside the defect"}, {"uncorrected_energy_over_this_in_hse06_ev": 1.55, "unpaired_electrons": 3, "carriers": "on or beside the defect"}, {"uncorrected_energy_over_this_in_hse06_ev": 1.56, "unpaired_electrons": 3, "carriers": "on or beside the defect"}, {"uncorrected_energy_over_this_in_hse06_ev": 1.72, "unpaired_electrons": 3, "carriers": "on or beside the defect"}], "unpaired_electrons_tried_in_either_method": [1, 3, 5], "starts": {"HSE06": 10, "r²SCAN": 17}, "largest_force_ev_per_angstrom": 0.042, "relaxed_positions_of_atoms_that_moved_over_0.15_angstrom": {"O26": [4.16, 1.11, 3.35], "O30": [9.99, 3.76, 7.78], "O41": [5.02, 3.54, 4.29], "O43": [4.65, 4.84, 6.72], "O47": [2.55, 3.32, 5.5], "O48": [3.56, 4.18, 9.03], "O60": [2.37, 4.82, 8.49], "O61": [6.29, 5.62, 3.25], "O67": [10.57, 3.51, 5.46], "O68": [1.13, 5.51, 6.3], "O71": [2.0, 0.48, 5.95], "O72": [7.21, 3.74, 7.35], "Ti74": [3.13, 6.01, 9.93], "Ti76": [5.53, 3.79, 8.07], "Ti81": [1.13, 3.76, 6.85], "Ti86": [0.52, 2.71, 3.67], "Ti96": [3.88, 4.6, 5.02], "Ti102": [2.14, 3.13, 9.95], "Fe108": [3.25, 1.57, 4.91]}}, {"charge": "0", "unpaired_electrons": 4, "carriers": "on or beside the defect", "formation_energy_in_r2scan_ev": 5.88, "bonds_of_the_added_Fe": "O at 1.73, O at 1.82, O at 1.83, O at 1.88, O at 1.95 Å", "atoms_with_most_spin": [{"atom": "Fe108", "spin": 3.44}, {"atom": "O47", "spin": 0.18, "from_the_added_atom_angstrom": 1.9, "bonds": "Ti at 1.88, Fe at 1.95, Ti at 2.13 Å"}, {"atom": "O26", "spin": 0.1, "from_the_added_atom_angstrom": 1.7, "bonds": "Fe at 1.73, Ti at 1.85 Å"}], "other_minima": [{"uncorrected_energy_over_this_in_hse06_ev": 0.05, "unpaired_electrons": 4}, {"uncorrected_energy_over_this_in_hse06_ev": 1.24, "unpaired_electrons": 4, "carriers": "some trapped elsewhere in the film"}], "unpaired_electrons_tried_in_either_method": [0, 2, 4], "starts": {"HSE06": 3, "r²SCAN": 14}, "largest_force_ev_per_angstrom": 0.022, "relaxed_positions_of_atoms_that_moved_over_0.15_angstrom": {"O5": [5.81, 9.98, 2.16], "O6": [5.07, 2.13, 7.94], "O13": [4.64, 0.83, 5.6], "O14": [10.17, 10.24, 5.09], "O26": [4.08, 1.21, 3.29], "O31": [1.57, 1.11, 3.71], "O41": [5.11, 3.62, 4.26], "O47": [2.49, 3.17, 4.94], "O61": [6.33, 5.67, 3.18], "O71": [2.02, 0.54, 5.96], "Ti84": [5.73, 10.81, 3.77], "Ti89": [1.18, 9.89, 4.32], "Fe108": [3.13, 1.34, 4.73]}}, {"charge": "−1", "unpaired_electrons": 5, "carriers": "on or beside the defect", "lowest_of_the_charges_tried_at_fermi_levels": "above 1.63 eV and below 3.24 eV", "formation_energy_in_r2scan_ev": 7.16, "correction_included_in_hse06_ev": 0.04, "bonds_of_the_added_Fe": "O at 1.87, O at 1.93, O at 1.94, O at 1.95, O at 2.07 Å", "atoms_with_most_spin": [{"atom": "Fe108", "spin": 4.21}, {"atom": "O26", "spin": 0.17, "from_the_added_atom_angstrom": 1.9, "bonds": "Ti at 1.73, Fe at 1.87 Å"}, {"atom": "O47", "spin": 0.13, "from_the_added_atom_angstrom": 1.9, "bonds": "Ti at 1.88, Fe at 1.94, Ti at 2.25, Ti at 2.71 Å"}, {"atom": "O71", "spin": 0.12, "from_the_added_atom_angstrom": 2.0, "bonds": "Ti at 1.81, Fe at 1.95, Ti at 2.12 Å"}], "other_minima": [{"uncorrected_energy_over_this_in_hse06_ev": 0.84, "unpaired_electrons": 3}], "unpaired_electrons_tried_in_either_method": [1, 3, 5], "starts": {"HSE06": 3, "r²SCAN": 16}, "largest_force_ev_per_angstrom": 0.043, "relaxed_positions_of_atoms_that_moved_over_0.15_angstrom": {"O26": [4.12, 1.13, 3.38], "O31": [1.52, 1.26, 3.78], "O41": [5.0, 3.56, 4.29], "O47": [2.52, 3.33, 5.48], "O60": [1.54, 4.79, 8.56], "O61": [6.26, 5.63, 3.24], "O71": [2.01, 0.41, 5.94], "Ti81": [1.09, 3.91, 7.12], "Ti84": [5.68, 10.79, 3.75], "Ti86": [0.49, 2.78, 3.77], "Ti96": [3.84, 4.59, 5.04], "Fe108": [3.2, 1.59, 4.95]}}, {"charge": "−2", "unpaired_electrons": 4, "carriers": "on or beside the defect", "lowest_of_the_charges_tried_at_fermi_levels": "above 3.24 eV and below 3.50 eV", "formation_energy_in_r2scan_ev": 9.75, "correction_included_in_hse06_ev": 0.12, "bonds_of_the_added_Fe": "O at 1.94, O at 1.97, O at 2.03, O at 2.12, O at 2.13 Å", "atoms_with_most_spin": [{"atom": "Fe108", "spin": 3.68}], "unpaired_electrons_tried_in_either_method": [0, 2, 4], "starts": {"HSE06": 1, "r²SCAN": 13}, "largest_force_ev_per_angstrom": 0.038, "relaxed_positions_of_atoms_that_moved_over_0.15_angstrom": {"O6": [5.24, 2.05, 8.35], "O8": [3.22, 4.93, 2.6], "O12": [2.83, 6.92, 7.46], "O13": [4.82, 0.88, 5.95], "O20": [10.43, 7.19, 7.69], "O26": [4.3, 1.02, 3.33], "O31": [1.52, 1.22, 3.69], "O39": [1.22, 9.06, 7.73], "O41": [4.98, 3.56, 4.23], "O47": [2.4, 3.36, 5.42], "O60": [1.53, 4.88, 8.52], "O61": [6.3, 5.67, 3.21], "O62": [4.61, 6.01, 11.27], "O71": [1.89, 0.43, 5.96], "Ti74": [2.87, 6.0, 9.15], "Ti81": [1.1, 3.84, 6.96], "Ti97": [5.04, 0.32, 7.53], "Fe108": [3.26, 1.48, 4.9]}}, {"charge": "−3", "unpaired_electrons": 5, "carriers": "some trapped elsewhere in the film", "lowest_of_the_charges_tried_at_fermi_levels": "above 3.50 eV", "formation_energy_in_r2scan_ev": 12.66, "correction_included_in_hse06_ev": 0.22, "bonds_of_the_added_Fe": "O at 1.93, O at 1.97, O at 2.02, O at 2.12, O at 2.14 Å", "atoms_with_most_spin": [{"atom": "Fe108", "spin": 3.67}, {"atom": "Ti88", "spin": 0.84, "from_the_added_atom_angstrom": 5.7, "bonds": "O at 1.92, O at 1.98, O at 2.01, O at 2.13, O at 2.14, O at 2.19 Å"}], "other_minima": [{"uncorrected_energy_over_this_in_hse06_ev": 0.04, "unpaired_electrons": 3}, {"uncorrected_energy_over_this_in_hse06_ev": 0.32, "unpaired_electrons": 3}, {"uncorrected_energy_over_this_in_hse06_ev": 0.32, "unpaired_electrons": 5}], "unpaired_electrons_tried_in_either_method": [1, 3, 5], "starts": {"HSE06": 4, "r²SCAN": 14}, "largest_force_ev_per_angstrom": 0.019, "relaxed_positions_of_atoms_that_moved_over_0.15_angstrom": {"O6": [5.3, 1.97, 8.45], "O8": [3.19, 4.88, 2.53], "O12": [2.78, 6.88, 7.48], "O13": [4.81, 0.94, 6.01], "O20": [10.41, 7.17, 7.68], "O26": [4.31, 0.99, 3.35], "O30": [9.9, 3.73, 7.78], "O31": [1.53, 1.19, 3.68], "O35": [2.13, 4.75, 11.01], "O39": [1.2, 9.05, 7.74], "O41": [4.98, 3.57, 4.2], "O43": [4.54, 4.65, 6.72], "O47": [2.36, 3.31, 5.36], "O56": [2.22, 8.51, 5.31], "O60": [1.52, 4.84, 8.5], "O61": [6.32, 5.67, 3.19], "O62": [4.6, 5.98, 11.3], "O71": [1.89, 0.4, 5.96], "Ti74": [2.87, 6.0, 9.2], "Ti76": [5.38, 3.68, 8.25], "Ti81": [1.08, 3.83, 6.96], "Ti88": [4.7, 6.78, 6.86], "Ti96": [3.79, 4.5, 5.05], "Ti97": [5.05, 0.2, 7.5], "Fe108": [3.26, 1.45, 4.91]}}]}